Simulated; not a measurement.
{"formula": "CrVSe4", "space_group": "P-6m2", "property": "band gap and magnetic moments under pressure", "method": {"name": "r²SCAN+rVV10, from cells of slightly less and more volume with the shape and atoms relaxed, at 0 K", "program": "dft", "known_error": "In our tests of r²SCAN on nine mostly stiff crystals without moments, the gap's dE/d ln V was on average 1.0 eV from the measured one and its dE/dP 7 meV per GPa, though a soft crystal's error per GPa can be many times that, and those tests say nothing of a magnet's slopes."}, "notes": ["Its molecules, chains or layers are only weakly bound to one another, so the modulus, and any slope per GPa, is rough.", "The remaining notes are on the crystal's structure and ground state.", "r²SCAN+rVV10 can choose the wrong magnetic order, or give one to a crystal that really has none."], "caution": "Some of these results are doubtful; see the notes after them.", "values": {"gap_slope_with_pressure_meV_per_GPa": -44.0, "gap_slope_with_log_volume_eV": 1.42, "least_direct_gap_slope_with_log_volume_eV": null, "log_moment_slope_with_log_volume": 0.52, "hydrostatic_bulk_modulus_GPa": 32.2}, "structure": {"cell": {"a": 3.318, "c": 12.857}, "sites": [["Cr", "1a", 0, 0, 0], ["V", "1d", "1/3", "2/3", 0.5], ["Se", "2g", 0, 0, 0.3766], ["Se", "2h", "1/3", "2/3", 0.1217]], "relaxed_in": "r²SCAN+rVV10", "starting_structure": "a calculated one from the Open Quantum Materials Database"}, "ground_state": {"method": "r²SCAN+rVV10", "program": "dft", "energy_above_hull_meV_per_atom": 87, "band_gap_eV": 0.12, "magnetic_order": "ferrimagnetic", "kind_of_order_is_decided_in_this_method": false}, "notes_on_the_results": {"notes": ["With 1% less and more volume (steps of 0.01 in ln V), and the shape and atoms relaxed, in the same magnetic order, the pressure changes by +0.34 and −0.31 GPa, which is a bulk modulus of 32.2 GPa. Each 1% of volume changes a by 0.14% and c by 0.72%.", "The r²SCAN+rVV10 gap changes by −15 meV when squeezed and by +14 meV when stretched, so dE/d ln V is 1.42 eV and dE/dP is −44.0 meV per GPa.", "The least direct gap changes by −16 meV when squeezed and by −3 meV when stretched. Those make no single slope. The squeezed side alone gives a dE/d ln V of 1.64 eV and the stretched side −0.28, and neither counts as a result.", "The integral of the spin density's size, which is 0.73 μB per atom, changes by −0.53% when squeezed and by +0.51% when stretched, so d ln m/d ln V is 0.52. The net moment doesn't change.", "The remaining notes are on the crystal's structure and ground state.", "The magnetic order is undecided, since the states that were compared may fill their orbitals differently.", "In its magnetic order, a distortion strains the crystal by up to 0.3% and shifts atoms by up to 0.01 Å, which is averaged out in the structure that is given.", "Calculated moments can open a gap as narrow as this crystal's in one that is really a metal, as r²SCAN's do in TaSe₂, though a real gap may also be wider."]}, "run_times": {"this_property": ["r²SCAN+rVV10 relaxation in a fixed cell, 6 runs (24 atoms, 80 k-points, spin-polarised): from 51 s (1 step) to 2.2 min (4 steps) on 16 vCPUs (AMD EPYC), summing to 8.3 min.", "r²SCAN+rVV10 single point with band energies, 3 runs (24 atoms, 80 k-points, bands at 89 k-points, spin-polarised): 2.0 to 2.6 min each on 16 vCPUs (AMD EPYC), summing to 6.7 min.", "Together these used 4.0 vCPU-hours."]}}